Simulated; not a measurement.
{"formula": "TlIO3", "space_group": "R3m", "property": "spontaneous polarisation and its reversal", "method": {"name": "r²SCAN, with a search for a non-polar structure from which the Berry phase could be followed, at 0 K", "program": "The DFT code, with our own scripts for that search", "known_error": "In our tests on eight crystals a second program repeated the reference's energy within about 4 meV per atom, but those references all had sound paths to their crystals, and lay less than 200 meV per atom above them."}, "notes": ["The reference was relaxed with its symmetry held, and is given with its own axes, origin and order of sites.", "The values leave out spin–orbit coupling.", "The remaining notes are on the crystal's structure and ground state.", "The gap in r²SCAN is typically 20 to 30% too narrow, by our tests.", "With spin–orbit coupling a gap in r²SCAN is usually too narrow, so it needn't be nearer the real one than the gap without."], "caution": "Some of these results are doubtful; see the notes after them.", "structure": {"cell": {"a": 6.311, "c": 8.069}, "sites": [["Tl", "3a", 0, 0, 0], ["I", "3a", 0, 0, 0.4894], ["O", "9b", 0.186, 0.814, 0.2609]], "relaxed_in": "r²SCAN", "starting_structure": "a calculated one from the Materials Project"}, "values": {"spontaneous_polarisation_μC_per_cm2": null, "switching_barrier_upper_bound_meV_per_atom": null, "polar_well_depth_upper_bound_meV_per_atom": null, "ideal_switching_field_upper_bound_MV_per_cm": null, "reference_energy_above_the_crystal_meV_per_atom": 286, "reference_structure": {"space_group": "Pm-3m", "cell": {"a": 4.209}, "sites": [["Tl", "1a", 0, 0, 0], ["I", "1b", 0.5, 0.5, 0.5], ["O", "3c", 0, 0.5, 0.5]]}}, "ground_state": {"method": "r²SCAN", "program": "dft", "energy_above_hull_meV_per_atom": 0, "magnetic_order": "none"}, "notes_on_the_results": {"notes": ["No polarisation or barrier is given. The reference is a non-polar structure halfway to the reversed crystal, but it has no gap, or one under 0.15 eV, in r²SCAN (whose gaps are usually too narrow). Each atom is taken straight to a nearby place of its kind in the reversed copy, so routes on which a group turns far, and most on which layers slide, aren't tried.", "With no path to it, a reference this high says little of how firmly the crystal is polar, and no depth is given for the polar well.", "The search went on to far references, which take a large shear, or a shift of over 1.2 Å for some atom or 0.56 Å as a root mean square, but any that DFT was given couldn't be relaxed, or changed too far as it relaxed."]}, "run_times": {"this_property": ["r²SCAN relaxation, 4 runs (5 atoms): from 8 s (500 k-points, 4 steps) to 15 s (96 k-points, 15 steps) on 4 vCPUs (AMD EPYC), summing to 43 s.", "r²SCAN relaxation, 2 runs (5 atoms): 11 s (486 k-points, 7 steps) and 14 s (1,152 k-points, 6 steps) on 16 vCPUs (AMD EPYC).", "Together these used 9.5 vCPU-minutes."]}}